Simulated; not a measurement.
{"formula": "MnGaNbO6", "space_group": "P4_2nm", "property": "relaxed structure and formation energy", "method": {"name": "r²SCAN+U (U = 1.7 eV on Mn)", "program": "dft", "known_error": "On oxides and halides with a U in our tests, it missed measured formation enthalpies by 0.03 eV per atom and volumes by 1% on average. Its competing phases and elements may have used one too. Put on one zero, their energies agreed within 0.13 meV per atom in nine of ten, but about one magnetic run in fifty ended in another state."}, "notes": ["A learned potential took the relaxation's first steps, and DFT finished it. No distortion of lower symmetry was looked for, except any that an order of spins or orbitals brings, so the crystal may be unstable against one.", "The hull is built from a list of measured and predicted phases of these elements, in the same method. Most of those were relaxed by a learned potential and then loosely by DFT, which in a few left the potential's cell as it was.", "The energies of the metals with a U, and of O₂, F₂ and Cl₂, each have a shift that is fitted to measured formation enthalpies.", "A label such as O1 counts that element's sites, in the structure's order.", "Our list of phases has no other structure of this formula, so none was compared.", "Its gap is called direct or indirect in the zone of the magnetic cell, which is twice as large as the crystal's primitive cell and folds its bands.", "In our tests on oxides, the gap in r²SCAN with a U missed measured ones by 0.5 eV on average, and was about as often too wide as too narrow.", "r²SCAN+U can choose the wrong magnetic order, or give one to a crystal that really has none."], "values": {"formation_energy_eV_per_atom": -2.355, "energy_above_hull_meV_per_atom": 33, "band_gap_eV": 1.34, "gap_is_direct": true, "least_direct_gap_eV": 1.34, "density_g_per_cm3": 5.61, "volume_Å3_per_atom": 10.32, "magnetic_order": "antiferromagnetic", "kind_of_order_is_decided_in_this_method": true, "net_moment_μB_per_formula_unit": 0.0, "dimensions_of_bonding": 3, "is_polar": true, "nearest_neighbours_Å": {"Mn–O": 1.89, "Ga–O": 1.95, "Nb–O": 1.97}, "neighbours": {"Mn": "6 O (2 at 1.89 and 4 at 1.91 Å) [MnO₆ octahedron, angles 81 to 99°]", "Ga": "6 O (2 at 1.95, 2 at 1.98 and 2 at 2.00 Å) [GaO₆ octahedron, angles 78 to 100°]", "Nb": "6 O (2 at 1.97, 2 at 1.98 and 2 at 2.00 Å) [NbO₆ octahedron, angles 78 to 99°]", "O1": "1 Mn at 1.89 Å, 1 Ga at 1.95 Å and 1 Nb at 2.00 Å", "O2": "1 Mn at 1.91 Å, 1 Nb at 1.98 Å and 1 Ga at 1.98 Å", "O3": "1 Mn at 1.91 Å, 1 Nb at 1.97 Å and 1 Ga at 2.00 Å"}, "shortest_distances_of_other_pairs_Å": {"Mn–Ga": 2.95, "Ga–Nb": 2.96, "Mn–Nb": 2.98}, "lowest_mixture_of_other_formulas": [{"formula": "GaNbO4", "space_group": "C2/m", "share_of_atoms": 0.667, "formation_energy_eV_per_atom": -2.664, "structure_is_from": "the Materials Project"}, {"formula": "MnO2", "space_group": "P4_2/mnm", "share_of_atoms": 0.333, "formation_energy_eV_per_atom": -1.836, "structure_is_from": "the Materials Project"}], "energy_above_that_mixture_meV_per_atom": 33}, "structure": {"cell": {"a": 4.569, "c": 8.895}, "sites": [["Mn", "2a", 0, 0, 0], ["Ga", "2a", 0, 0, 0.3318], ["Nb", "2a", 0, 0, 0.665], ["O", "4c", 0.1907, 0.1907, 0.1615], ["O", "4c", 0.1932, 0.1932, 0.8375], ["O", "4c", 0.2046, 0.2046, 0.5011]], "relaxed_in": "r²SCAN+U (U = 1.7 eV on Mn)", "before_relaxation": {"source": "a calculated one from the Alexandria database", "space_group": "P4_2nm", "cell": {"a": 4.645, "c": 9.035}, "sites": [["Mn", "2a", 0, 0, 0], ["Ga", "2a", 0, 0, 0.3313], ["Nb", "2a", 0, 0, 0.6648], ["O", "4c", 0.1903, 0.1903, 0.1623], ["O", "4c", 0.193, 0.193, 0.837], ["O", "4c", 0.2038, 0.2038, 0.5011]]}}, "notes_on_the_results": {"notes": ["Through its 6 O, Mn shares edges with 1 Ga and 1 Nb, and corners with 4 Ga and 4 Nb. Through its 6 O, Ga shares edges with 1 Mn and 1 Nb, and corners with 4 Mn and 4 Nb. Through its 6 O, Nb shares edges with 1 Mn and 1 Ga, and corners with 4 Mn and 4 Ga.", "The formation energy is relative to Mn's fitted energy, α-Ga, bcc Nb and O₂'s fitted energy.", "Occupations of the d shells' natural orbitals, out of 1 for each spin, with U = 1.7 eV on Mn: Mn, majority 0.99 × 3, 0.49, 0.46 and minority 0.33, 0.31, 0.14, 0.13, 0.09."]}, "run_times": {"relaxation_and_ground_state": ["The learned potential PET-OMat, first guess at the structure, which DFT may not use (18 atoms): 13 s on 4 vCPUs (AMD EPYC).", "r²SCAN+U single point, 8 runs: from 11 s (18 atoms, 75 k-points, light settings) to 44 s (18 atoms, 192 k-points, spin-polarised) on 4 vCPUs (AMD EPYC), summing to 3.8 min.", "r²SCAN+U single point, 6 runs (spin-polarised): from 18 s (18 atoms, 256 k-points) to 52 s (36 atoms, 128 k-points) on 16 vCPUs (AMD EPYC), summing to 2.7 min.", "r²SCAN+U relaxation (18 atoms, 75 k-points, spin-polarised, 6 steps): 15 s on 16 vCPUs (AMD EPYC).", "r²SCAN+U single point with band energies, 2 runs (36 atoms, 128 k-points, spin-polarised): 32 s (bands at 3 k-points) and 55 s (bands at 39 k-points) on 16 vCPUs (AMD EPYC).", "Together these used 87 vCPU-minutes."]}}